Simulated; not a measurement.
{"formula": "C13H12BrCl2NO5", "space_group": "P-1", "property": "Bader charges", "method": {"name": "r²SCAN+rVV10, with Bader's analysis of the density", "program": "our DFT code", "known_error": "In our tests on over 100 crystals, our DFT code's and VASP's mean charges of an element differed by 0.01 e in the median, and by about 0.3 e at most, in perchlorates, where our DFT code's match a calculation with all the electrons."}, "notes": ["Sites are numbered by element in the order of the structure's list, and are given only where an element's atoms differ by 0.05 e or more.", "A Bader charge is not an oxidation state: in a salt it's usually smaller, and in an alloy it also counts how the atoms share the space.", "Our own script averages the atoms' charges, and gives any maximum of the density on a bond between two like atoms of a non-metal or metalloid to those atoms.", "The remaining notes are on the crystal's structure and ground state.", "In a crystal of molecules, the gap in r²SCAN+rVV10 was typically 35 to 45% narrower than by G₀W₀ in our tests."], "structure": {"cell": {"a": 5.122, "b": 10.068, "c": 14.587, "alpha": 90.88, "beta": 93.85, "gamma": 102.51}, "sites": [["C", "2i", -0.0078, 0.467, 0.1599], ["C", "2i", -0.0026, 0.307, 0.4782], ["C", "2i", 0.0271, 0.7628, 0.9281], ["C", "2i", 0.0628, 0.3434, 0.1429], ["C", "2i", 0.149, 0.5297, 0.2379], ["C", "2i", 0.1549, 0.227, 0.5107], ["C", "2i", 0.1573, 0.0714, 0.7702], ["C", "2i", 0.2981, 0.1454, 0.4544], ["C", "2i", 0.3094, 0.4428, 0.2682], ["C", "2i", 0.3526, 0.8436, 0.0505], ["C", "2i", 0.3966, 0.1502, 0.2935], ["C", "2i", 0.3979, 0.2239, 0.2174], ["C", "2i", 0.4522, 0.9603, 0.7005], ["H", "2i", 0.0379, 0.6813, 0.595], ["H", "2i", 0.0274, 0.0642, 0.7072], ["H", "2i", 0.0414, 0.0575, 0.8304], ["H", "2i", 0.1002, 0.6369, 0.4758], ["H", "2i", 0.191, 0.2165, 0.5842], ["H", "2i", 0.2745, 0.7958, 0.1127], ["H", "2i", 0.2411, 0.0373, 0.4696], ["H", "2i", 0.2999, 0.1692, 0.7739], ["H", "2i", 0.2872, 0.9386, 0.0407], ["H", "2i", 0.5152, 0.1767, 0.4697], ["H", "2i", 0.5028, 0.7969, 0.8422], ["H", "2i", 0.5698, 0.8595, 0.0535], ["O", "2i", 0.0904, 0.1473, 0.0562], ["O", "2i", 0.2301, 0.1639, 0.3585], ["O", "2i", 0.2564, 0.7502, 0.9735], ["O", "2i", 0.2971, 0.9616, 0.7708], ["O", "2i", 0.4739, 0.0423, 0.64], ["N", "2i", 0.2596, 0.3305, 0.2107], ["Br", "2i", 0.2546, 0.4541, 0.9069], ["Cl", "2i", 0.1629, 0.6861, 0.2854], ["Cl", "2i", 0.453, 0.528, 0.6439]], "relaxed_in": "r²SCAN+rVV10", "starting_structure": "a measured one from the Crystallography Open Database"}, "values": {"mean_charges_e": {"C": 0.51, "H": 0.08, "O": -1.18, "N": -1.32, "Br": 0.01, "Cl": -0.17}, "charges_of_unlike_sites_e": {"C1": -0.03, "C2": -0.07, "C3": 1.67, "C4": 0.43, "C5": 0.17, "C6": -0.08, "C7": 0.41, "C8": 0.45, "C9": 0.62, "C10": 0.39, "C11": 0.61, "C12": 0.41, "C13": 1.66, "H1": 0.05, "H2": 0.06, "H3": 0.07, "H4": 0.05, "H5": 0.07, "H6": 0.05, "H7": 0.08, "H8": 0.06, "H9": 0.1, "H10": 0.08, "H11": 0.16, "H12": 0.08, "O1": -1.22, "O2": -1.16, "O3": -1.15, "O4": -1.15, "O5": -1.21}, "mean_basin_volumes_Å3": {"C": 8.9, "H": 6.2, "O": 14.9, "N": 10.7, "Br": 33.6, "Cl": 28.4}}, "ground_state": {"method": "r²SCAN+rVV10", "program": "our DFT code", "energy_above_hull_meV_per_atom": 354, "magnetic_order": "none"}, "notes_on_the_results": {"notes": ["The remaining notes are on the crystal's structure and ground state.", "Its volume ends 7% smaller than in the measured structure from which it began. The calculation leaves out thermal and zero-point expansion."]}, "run_times": {"this_property": ["Our DFT code, r²SCAN+rVV10 single point with Bader charges (68 atoms, 56 k-points): 70 s on 16 vCPUs (Intel Xeon)."]}}